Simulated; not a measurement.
{"fragment": "Al(iPr-amd)(C2H5)", "formula": "AlC10H22N2", "abbreviations": {"iPr-amd": "N,N'-diisopropylacetamidinate, C8H17N2"}, "face": "θ-CuAl₂(001)", "about": "Part of a network of reactions for the thermal atomic layer deposition of CuAl2 on itself. The slab was cut from the crystal at rev-vdW-DF2's lattice (a = 6.044, c = 4.870 Å), and is 7.1 Å thick, with its lowest 55% of atoms held and Al outermost. In rev-vdW-DF2 it had the lowest surface energy of 29 endings of 9 low-index faces that aren't polar, each in its smallest cell, at chemical potentials midway between those of the film's equilibria with its two neighbouring solids. In rev-vdW-DF2's tests of this slab with Cl, CO and an adatom, a finer k-mesh than the energies' moved an energy of adsorption by up to 0.07 eV (5.8%), a wider cell (where the site was the same) by 0.02 eV (1.8%), and more held layers by 0.10 eV (8.0%), where the percentages are of those energies' mean size. The film is taken to be this form of the crystal, though it may grow in another, or be amorphous.", "method": "Plane-wave PAW DFT. rev-vdW-DF2 made the structures and vibrations, from starts that learned potentials proposed, and r²SCAN+rVV10, optB88-vdW and RPBE are single points on those structures. optB88-vdW is close kin to rev-vdW-DF2, so their agreement shows little, and RPBE has no dispersion, so it binds large fragments too weakly. A star marks what is adsorbed. Each fragment is alone in its cell on a clean face, where a film that grows is crowded and rough. Energies are electronic, with no zero-point energy unless they say so. The slab is Al80Cu30, with its lowest 60 atoms held, in a cell of 1.83 nm² by 25 Å, with a dipole correction. Its k-mesh is 2×2 shifted for structures and 3×3 for energies, which are extrapolated from a Gaussian smearing of 0.2 eV. Each energy had a search for lower electronic states. rev-vdW-DF2's also tested for a magnet, and the other methods have spin only where it found one. Free molecules and solids were relaxed in rev-vdW-DF2 too, in cells and meshes of their own, and each method has one cutoff for them and the slab. Atoms count as bonded within 1.22 times the sum of their covalent radii plus 0.1 Å, and hollows of different stacking aren't told apart. Wavenumbers are with the slab held still, so by the reduced mass the stretch of a bond to one of its atoms is too low, by up to about half where that atom is much the lighter.", "search": "The learned potential PET-MAD relaxed 112 starts, which were made by docking it at random sites. It then tried 96 changes to the lowest. Another learned potential relaxed 144 more starts. DFT relaxed 4 of the proposed structures.", "known_errors": ["Against 9 binding energies of H, O and small molecules on Ru, Rh and Ir, derived from measurements, the mean absolute error was 0.33 eV (29% of the mean size) in rev-vdW-DF2, 0.49 (43%) in r²SCAN+rVV10, 0.33 (29%) in optB88-vdW and 0.29 (25%) in RPBE. In rev-vdW-DF2, all of them were too strong. RPBE's error is mostly that of NH₃ and two alkanes, which it binds too weakly or not at all. In rev-vdW-DF2, 7 differences between them of over 0.2 eV (0.61 on average) were 25% off, and 100% had the right sign. So rev-vdW-DF2 missed our pass mark (0.2 eV and 25%, with differences under 50% off and 85% right in sign). Trends between faces are barely tested. No measured case had a halogen, a precursor or a large ligand, or was on Mo or a compound.", "In all 26 whole reactions that were checked against tabulated enthalpies (of metal halides, carbonyls and RuO₄), all four methods put the way from the gaseous precursor to the film too far uphill, by a mean 1.6 to 1.9 eV a molecule (47% to 57% of the mean size). Their spread doesn't show this error, and how it's shared among the steps is unknown.", "A random 75 early fragments were searched again, about three times as hard and from another seed. In rev-vdW-DF2 that found a state over 0.1 eV lower (3% of a mean formation energy) in 6 of them, by at most 0.8 eV. The larger ones among them had had about 50 to 65 starts on PET-MAD, where later ones have 112."], "first_starts_that_became_something_else_on_PET-MAD": {"Al(iPr-amd)* + C2H5*": 1}, "formation_energy_eV": {"reaction": "Al(solid) + 10 CH4(g) + 2 NH3(g) → Al(iPr-amd)(C2H5)* + 12 H2(g)", "rev-vdW-DF2": 5.76, "r²SCAN+rVV10": 6.87, "optB88-vdW": 5.29, "RPBE": 9.7, "range": "4.41 eV, 64% of their mean size (1.58 eV without RPBE)", "signs": "agree"}, "in_rev-vdW-DF2": {"bonded": "Al to 2 Al; C to 1 Al; N to 1 Al (×2)", "bonds_to_the_slab_Å": {"Al1–Al(s)": [2.57, 2.99], "C13–Al(s)": [2.1], "N14–Al(s)": [2.01], "N25–Al(s)": [2.06]}, "own_bonds_Å": {"Al1–C2": 2.0, "C2–C5": 1.54, "Al1–C13": 2.52, "C9–C13": 1.53, "Al1–N14": 1.99, "C13–N14": 1.55, "N14–C15": 1.5, "C15–C17": 1.53, "C15–C21": 1.53, "Al1–N25": 1.97, "C13–N25": 1.56, "N25–C26": 1.5, "C26–C28": 1.53, "C26–C32": 1.54}, "bader_charge_e": -1.14, "bader_charges_e": {"Al1": 2.03, "C2": -0.64, "C5": 0.03, "C9": 0.02, "C13": -0.08, "N14": -1.46, "C15": 0.32, "C17": 0.01, "C21": 0.01, "N25": -1.47, "C26": 0.33, "C28": -0.0, "C32": 0.01}, "work_function_eV": {"clean": 4.06, "with_it": 3.56}, "largest_move_of_a_slab_atom_Å": 0.65, "poses_and_their_eV_above_it_on_the_structures_mesh": [["Al to 2 Al; C to 1 Al; N to 1 Al (×2)", 0.0], ["Al to 4 Al and 1 Cu; C to 1 Al; N to 1 Al (×2)", 0.04], ["Al to 4 Al and 1 Cu; C to 1 Al; N to 1 Al (×2)", 0.08]], "structure_Å": "Al1 0.00 0.00 2.38; C2 0.50 1.14 3.94; H3 0.68 0.53 4.84; H4 -0.40 1.75 4.17; C5 1.68 2.10 3.68; H6 1.89 2.74 4.55; H7 1.46 2.77 2.83; H8 2.61 1.56 3.43; C9 -1.67 -3.31 3.09; H10 -2.77 -3.30 3.09; H11 -1.38 -4.30 2.72; H12 -1.34 -3.24 4.14; C13 -1.14 -2.24 2.14; N14 0.37 -1.95 2.24; C15 1.15 -2.47 3.41; H16 0.59 -2.22 4.33; C17 2.50 -1.73 3.48; H18 3.06 -2.05 4.37; H19 3.11 -1.97 2.59; H20 2.38 -0.64 3.53; C21 1.44 -3.97 3.41; H22 1.93 -4.25 4.35; H23 2.13 -4.23 2.59; H24 0.55 -4.59 3.29; N25 -1.78 -0.83 2.29; C26 -2.81 -0.65 3.37; H27 -3.56 -1.46 3.24; C28 -3.57 0.67 3.18; H29 -4.13 0.69 2.23; H30 -2.88 1.53 3.20; H31 -4.30 0.80 3.99; C32 -2.26 -0.69 4.80; H33 -1.54 -1.49 4.96; H34 -1.77 0.26 5.05; H35 -3.09 -0.83 5.51; Al(s) -2.29 -0.05 0.46; Al(s) 0.72 0.84 0.06; Al(s) -1.75 -2.88 0.24; Al(s) 1.09 -2.29 0.39"}, "run_times": ["a search for a fragment's poses with the learned potential PET-MAD (145 atoms): 1,352 s on 16 vCPUs (AMD EPYC).", "relaxations with a learned potential, and not DFT (145 atoms): 31 s on one shared H100.", "rev-vdW-DF2 relaxation of a slab, 5 runs (110 to 145 atoms): 31 to 769 s each on 16 vCPUs (AMD EPYC, Intel Xeon).", "rev-vdW-DF2 single point on a slab, with a search for lower electronic states, 4 runs (110 to 145 atoms): 31 to 591 s each on 16 vCPUs (AMD EPYC, Intel Xeon).", "r²SCAN+rVV10 single point on a slab, with a search for lower electronic states, 2 runs (110 to 145 atoms): 165 to 781 s each on 16 vCPUs (AMD EPYC, Intel Xeon).", "optB88-vdW single point on a slab, with a search for lower electronic states, 2 runs (110 to 145 atoms): 66 to 79 s each on 16 vCPUs (AMD EPYC).", "RPBE single point on a slab, with a search for lower electronic states, 2 runs (110 to 145 atoms): 41 to 51 s each on 16 vCPUs (AMD EPYC).", "rev-vdW-DF2 force constants of an adsorbate by finite differences in the DFT code, 6 runs (145 atoms): 694 to 3,452 s each on 16 vCPUs (AMD EPYC, Intel Xeon)."]}